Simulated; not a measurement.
{"material": "amorphous Al₇₅P₂₅ oxide", "nominal_atomic_percent": {"Al": 27.27, "O": 63.64, "P": 9.09}, "how_its_cells_were_made": "The learned potential PET-MAD-S 1.6 cooled 6 melts of about 99 atoms (starting temperature 3500 to 4200 K) at 77 to 93 K/ps, with its pressure corrected to DFT's, to 45% of their starting temperature, and then to 300 K in a few ps. VASP, in r²SCAN+rVV10 without spin, then relaxed each glass's atoms and volume at 0 K. Springs kept the hot anions from pairing. So fast a quench leaves more disorder than a real glass has, and the composition may really crystallise or unmix.", "cell": "Number 2 of 6. One cell's values scatter about the glass's.", "atoms_in_the_cell": {"Al": 27, "O": 63, "P": 9}, "structure": {"method": "A learned potential's quench, last relaxed in r²SCAN+rVV10 by our DFT code.", "cubic_cell_side_angstrom": 10.435, "positions_angstrom": {"Al": [[7.87, 3.76, 0.67], [9.03, 10.09, 3.53], [7.11, 0.94, 5.56], [3.94, 7.88, 0.45], [5.04, 0.71, 0.28], [2.29, 8.23, 8.4], [0.18, 6.9, 2.93], [4.03, 2.39, 8.05], [6.22, 8.51, 6.34], [6.95, 1.92, 8.81], [4.62, 4.72, 1.64], [3.12, 0.13, 2.05], [6.37, 6.31, 0.32], [9.2, 7.72, 7.39], [3.04, 4.68, 4.33], [9.89, 4.35, 2.84], [4.83, 9.53, 4.1], [8.06, 0.64, 0.91], [0.23, 0.89, 1.1], [8.41, 6.73, 4.87], [0.99, 8.55, 0.72], [10.3, 0.28, 6.0], [1.73, 9.48, 4.19], [0.66, 2.43, 8.77], [10.04, 9.93, 8.76], [2.11, 5.62, 1.12], [2.59, 2.72, 0.14]], "O": [[8.22, 8.21, 3.81], [5.76, 8.35, 3.09], [8.93, 4.99, 10.33], [0.66, 5.44, 2.1], [3.57, 7.57, 9.24], [4.66, 4.03, 7.9], [6.81, 10.41, 9.95], [7.78, 7.59, 6.35], [9.57, 0.09, 10.37], [10.23, 8.2, 1.91], [0.98, 5.59, 10.0], [3.21, 9.24, 3.33], [7.08, 1.33, 7.22], [4.98, 3.23, 2.7], [0.03, 1.05, 7.93], [10.08, 6.78, 5.98], [8.7, 0.54, 5.09], [6.37, 8.04, 10.2], [3.23, 5.28, 2.73], [1.88, 0.96, 3.39], [4.14, 9.36, 5.86], [7.06, 3.68, 8.57], [2.7, 2.99, 4.6], [4.79, 6.47, 1.08], [2.3, 7.42, 1.12], [10.29, 3.96, 8.48], [8.54, 3.59, 2.22], [1.55, 10.16, 1.23], [4.29, 9.62, 0.85], [0.84, 2.29, 0.2], [4.62, 4.85, 5.07], [0.63, 3.11, 3.26], [6.52, 5.07, 6.66], [6.58, 1.96, 4.16], [10.02, 9.25, 7.08], [1.34, 7.53, 4.31], [6.08, 5.92, 8.95], [5.23, 7.11, 5.87], [6.04, 9.12, 7.96], [3.55, 1.53, 0.95], [8.37, 8.78, 8.83], [7.93, 2.16, 10.31], [7.43, 7.0, 1.73], [1.75, 5.38, 5.39], [9.47, 5.83, 3.79], [0.84, 8.71, 9.37], [0.06, 9.69, 4.36], [1.92, 10.21, 5.84], [6.3, 4.57, 0.81], [7.67, 9.61, 2.06], [9.35, 0.89, 2.26], [2.93, 9.87, 8.04], [6.26, 1.35, 1.63], [6.89, 5.85, 4.44], [5.16, 1.72, 9.25], [6.33, 9.83, 5.14], [4.61, 0.76, 3.3], [0.6, 1.86, 5.41], [9.63, 6.4, 8.46], [3.21, 4.29, 0.52], [3.84, 1.3, 6.67], [2.46, 2.56, 8.79], [1.89, 7.45, 6.83]], "P": [[10.09, 5.24, 9.35], [5.76, 5.74, 5.45], [1.18, 6.76, 5.69], [3.24, 10.32, 6.63], [1.43, 2.23, 4.2], [5.64, 1.91, 2.98], [6.9, 9.03, 9.21], [7.2, 8.22, 2.59], [6.03, 4.68, 8.12]]}}, "density": {"method": "The volume that VASP's r²SCAN+rVV10 gave after the learned potential's quench.", "known_error": "It was 4% from the measured density (root mean square) in 45 oxide glasses and dense films.", "g_per_cm3": 2.95}, "thermal_conductivity": {"method": "Calculated by the harmonic theory of Allen and Feldman, in r²SCAN+rVV10 without spin, by our plane-wave PAW DFT code. That relaxed the cell's atoms again at its volume, to 0.003 eV/Å, and found its force constants by perturbation theory, at 500 eV and Γ. They were interpolated to 4×4×4 wavevectors, with the long-ranged forces of the Born charges. A mode's diffusivity sums its couplings to the others by the heat flux, and we gave that sum's delta function a Gaussian's standard deviation of 1.6 meV, which is four spacings of the lower half of the modes. The modes have Bose–Einstein statistics, and the structure is frozen at every temperature. Anharmonicity, the long free paths of sound waves, any electrons' heat and a film's interfaces are left out.", "known_error": "It usually reads low, and it failed its check on films. For about 55 bulk oxide glasses at room temperature, it gave a median 0.8 of the measured value, and 0.65 to 1.1 for eight in ten. About a quarter of those were measured as diffusivities, which we multiplied by our own heat capacities. For 19 oxide and nitride films the median was 0.8 too, but that range was 0.5 to 1.6, and it predicted the changes between one laboratory's films no better than assuming none. In–Zn and In–Ga–Zn oxides read 0.45 to 0.75, and no oxide of Hf or Zr could be checked. Other temperatures are nearly unchecked, and the cold values can be much lower still, as Si₃N₄'s was at 100 K.", "at_300_k_w_per_m_k": 1.14, "along_x_y_and_z_at_300_k_w_per_m_k": [1.1, 1.16, 1.16], "by_temperature_w_per_m_k": {"100 K": 0.483, "150 K": 0.729, "200 K": 0.912, "250 K": 1.04, "300 K": 1.14, "400 K": 1.27, "500 K": 1.35, "600 K": 1.39}}, "dielectric_response": {"method": "Perturbation theory in r²SCAN+rVV10 by our DFT code, on a shifted 2×2×2 mesh, with the ions' part from the harmonic modes at Γ. One soft mode can dominate that part in a cell.", "known_error": "These weren't themselves checked against measurements. In 356 oxide cells both constants were a median 2% above those of a method in VASP, whose static constant erred by about 25% against measured oxides. That one was 1.6 to 1.8 times too high for five of nine films with much La or Zr, and only 0.4 to 0.6 of the four highest measured constants, those of Nb₂O₅, SrTa₂O₆, LaLuO₃ and a bismuth borate.", "electronic_dielectric_constant": 2.6, "static_dielectric_constant": 6.77, "mean_born_charges_e": {"Al": 2.82, "O": -1.72, "P": 3.56}}, "run_times": ["r²SCAN+rVV10 relaxation, perturbation theory with a field and Allen–Feldman sums in our DFT code (99 atoms): 408 s on 16 vCPUs (AMD EPYC)."]}